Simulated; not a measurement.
{"formula": "SrCaZnAl", "space_group": "F-43m", "property": "orbital make-up of the electronic states", "method": {"name": "r²SCAN, with Löwdin's projections of the states", "program": "our DFT code", "known_error": "In our tests on 61 crystals, our DFT code and VASP agreed within 0.05 eV on a centre and 1 point on a share nine times in ten, but another choice of orbitals often changes a share by 10 to 60% of itself, and typically moves a centre by 0.1 eV, or by 0.3 for an early metal's d and 0.7 for a metal's p."}, "notes": ["Our DFT code projects the states on free atoms' orbitals, made orthogonal by Löwdin's method, and our own script averages over energy, so counts and shares are approximate.", "A shell's centre is the mean energy of the middle 80% of its filled states, over all its element's atoms, and its marks are the means around their 10% and 90% points. Its count includes its share of the bonds, so a formally empty shell has one too.", "In our tests against measurement (in arXiv:1505.05245 and arXiv:2007.11150), r²SCAN put the d states of Zn and Cd 1.6 to 3.2 eV too high.", "Energies are from the Fermi level, and states are counted down to −17 eV. A shell may have gaps between its marks, so its centre is a mean and needn't be a level. Weight in a distant band can pull a mark far out, and the centre too.", "Densities of states are of both spins, and are converged to about 5%, except beside narrow peaks and in dips. Those at the Fermi level are averaged over about 0.1 eV, so beside a steep edge they take in its tail.", "The rest of the states lies in shells that aren't named, such as most elements' outer s, or in no orbital, as between the atoms. Most metals' empty p shells aren't projected on, so their neighbours' counts and shares take in part of that weight.", "The empty d shells of Sr and Ca are projected on for the shares, and not for the counts.", "The d shells of Sr and Ca are wide enough to take in part of the neighbours' states, so their weight at the Fermi level can be too high."], "structure": {"cell": {"a": 7.634}, "sites": [["Sr", "4a", 0, 0, 0], ["Ca", "4b", 0.5, 0.5, 0.5], ["Zn", "4c", 0.25, 0.25, 0.25], ["Al", "4d", 0.75, 0.75, 0.75]], "relaxed_in": "r²SCAN", "starting_structure": "a calculated one from the Alexandria database"}, "values": {"filled_shells": {"Zn 3d": {"electrons_per_atom": 10.0, "centre_eV": -7.14, "lower_mark_eV": -7.2, "upper_mark_eV": -7.1}, "Al 3p": {"electrons_per_atom": 3.3, "centre_eV": -0.98, "lower_mark_eV": -3.0, "upper_mark_eV": -0.2}}, "states_at_the_fermi_level_per_eV_per_atom": 0.61, "mean_states_per_eV_per_atom_in_ranges_from_the_fermi_level": {"−1.5 to 0 eV": 0.69, "−0.3 to 0 eV": 0.63, "0 to 0.3 eV": 0.55, "0 to 1.5 eV": 0.46}, "shares_at_the_fermi_level_percent": {"Al 3p": 44, "Sr 4d": 23, "Ca 3d": 17, "the rest": 16}, "states_at_the_fermi_level_per_eV_per_atom_of_its_element": {"Sr 4d": 0.55, "Ca 3d": 0.42, "Zn 3d": 0.008, "Al 3p": 1.07}}, "ground_state": {"method": "r²SCAN", "program": "our DFT code", "energy_above_hull_meV_per_atom": 103, "magnetic_order": "none"}, "notes_on_the_results": {"notes": ["Within 1.5 eV of the Fermi level the density of states, per eV and atom and averaged over about 0.1 eV, is highest (1.07) at −0.90 eV. It stays above half of that from −1.13 to +0.18 eV. Within 1.5 eV of the Fermi level it is lowest (0.25) at +0.45 eV."]}, "run_times": {"this_property": ["Our DFT code, r²SCAN single point with density of states, 2 runs (4 atoms, 8×8×8 k-mesh, 15×15×15 k-mesh for the density of states): 26 to 27 s each on 4 vCPUs (Intel Xeon).", "Of these, the runs added for the analysis of the shells (methods run: r²SCAN) used 1.7 vCPU-minutes.", "Of these, the runs added for the analysis of the Fermi level (methods run: r²SCAN) used 1.8 vCPU-minutes.", "A calculation may also rest on runs that weren't added for it."]}}